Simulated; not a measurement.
{"material": "amorphous SiO₂/largely crystalline HfO₂ with an oxide layer of 75% Ta and 25% Li", "family": "dipole layers between amorphous silica and largely crystalline hafnia", "design": {"dopant": "Li", "codopant": "Ta", "share": 75}, "added_cations_1e14_per_cm2": {"Li": 1.81, "Ta": 5.44}, "method": "Learned potentials made this structure. NEP89 quenched the two films, and PET-MAD relaxed them, and then, with every mass set to 25 u, melted the middle of the stack at 5000 K, held it at 3200 K for 4.5 ps, cooled it to 1400 K in 9 ps and then to 100 K, and relaxed it. r²SCAN at 500 eV (PAW, Γ point, dipole correction) then relaxed it for up to 12 steps, towards 0.12 eV/Å. Atoms tagged 0 stayed where the potentials put them, and those tagged 2 moved as one body. The undoped stacks' and crystalline oxides' values were calculated beforehand in the DFT code, with the same PAW files. A threshold shift is the vacuum step of a blank, which is the same stack with a layer of HfO₂, less this stack's.", "check_against_measurements": "This method missed its check: for six elements, differences between mean shifts were 0.32 V off, where 0.25 was allowed and predicting no change gives 0.44. That supports a large change's direction, and not its size. The other quantities are unchecked. No measured shift was compared for Li.", "limits": "There is no silicon channel, gate metal or fixed charge, and the layer was put at the interface by hand. The potentials have no explicit long-range electrostatics. PET-MAD's energies favour large dipoles more than r²SCAN's do, so it probably exaggerates differences between layers. The slab's free faces can set its gap. The melt's height is fixed by an assumed volume for each oxide, which the added thickness mostly repeats.", "note": "This is one small glass. Its step scatters from glass to glass by 0.6 to 1.2 V, depending on the layer, so only the mean of many is a prediction. A state's shares are as the DFT code divides it among the atoms, and another division would give other shares.", "zero_of_the_shifts": "The blank only adds HfO₂ to HfO₂, which should shift nothing, yet its vacuum step lies 0.26 ± 0.05 V from that of the stack with no layer, for an unknown cause. So the zero of these shifts is unsure by about that much, and those from the blank were mostly more negative than the measured ones.", "threshold_shift_of_all_cells_V": {"mean": -0.517, "standard_error": 0.08, "cells": 126, "mean_from_the_stack_with_no_layer": -0.257}, "r2SCAN": {"vacuum_step_hafnia_less_silica_eV": -1.459, "slab_gap_eV": 4.312, "highest_filled_state_shares": {"Si": 0.02, "O": 0.95, "Hf": 0.0, "Ta": 0.02, "Li": 0.0}, "lowest_empty_state_shares": {"Si": 0.01, "O": 0.38, "Hf": 0.33, "Ta": 0.28, "Li": 0.0}, "threshold_shift_V": -0.633, "largest_force_left_eV_per_angstrom": 0.305, "dopants": {"Li": {"effective_coordination_number": 3.15, "oxygen_bond_angstrom": 2.046, "share_of_its_oxygens_on_Si": 0.75, "share_of_its_oxygens_on_Hf": 0.25}, "Ta": {"effective_coordination_number": 5.11, "oxygen_bond_angstrom": 1.948, "share_of_its_oxygens_on_Si": 0.37, "share_of_its_oxygens_on_Hf": 0.53}}, "Si_O_Si_bridges": 42, "oxygens_on_one_Si": 12, "O_O_bonds": 0}, "structure_from_the_learned_potentials": {"cell_angstrom": [10.5, 10.5, 29.0], "elements": "Si O Si Si Si O O O O Si O O Si O O O O O Si O O Si O O Si Si O Si O Si O O O O Si O O Si O Si O O O Si Si O Si Si Si O Si O O O Si O O O O O O O O Si O O O O O Si O O O Hf Hf Hf Hf Hf Hf O Hf O Hf O O O O O Hf Hf O O O O Hf O O O Hf O O O O O Hf O O O O Hf Hf Hf Hf O O O O O O O O Hf O Hf O O O Hf O O O O Hf O O O O Hf O Hf O O Hf O Ta O O Ta O O Li O O O Ta O O O O O Ta Li Ta O O O Ta O", "tags": "111101100011101111100011001001100010010001111001001111000110010000110111121221211111212122211222211112121211212212112211112112211122112222221222111111111111111111111111", "positions_angstrom": [[9.547, 8.356, 11.906], [8.96, 9.559, 12.785], [8.083, 5.924, 13.064], [2.384, 7.432, 9.555], [8.864, 7.868, 6.343], [8.743, 1.448, 14.049], [1.92, 6.291, 10.673], [5.533, 2.681, 6.68], [7.373, 4.471, 6.04], [2.384, 2.802, 8.896], [1.807, 0.276, 12.36], [9.161, 3.846, 10.322], [5.902, 6.302, 11.069], [10.433, 10.126, 8.571], [4.906, 0.149, 10.94], [9.176, 1.367, 9.8], [6.425, 7.574, 10.148], [3.25, 1.688, 9.65], [7.914, 7.501, 9.422], [9.747, 3.645, 5.391], [7.304, 3.575, 8.484], [9.928, 2.061, 5.771], [7.144, 5.505, 11.777], [0.644, 8.48, 11.906], [4.35, 5.27, 8.8], [6.373, 3.944, 7.191], [2.651, 8.823, 10.403], [0.784, 9.171, 7.559], [3.167, 4.187, 8.681], [5.483, 6.318, 13.922], [1.787, 10.008, 14.912], [6.188, 0.344, 5.661], [8.029, 0.079, 7.507], [1.421, 7.861, 8.244], [10.091, 2.516, 10.53], [2.064, 2.247, 7.432], [4.922, 0.519, 8.014], [5.869, 1.361, 11.58], [10.311, 8.581, 6.422], [8.949, 4.845, 6.173], [3.718, 6.763, 8.88], [4.523, 7.105, 14.938], [9.261, 6.919, 12.614], [8.531, 4.502, 9.007], [4.713, 1.047, 9.551], [1.906, 10.106, 6.876], [2.13, 1.106, 6.299], [8.0, 0.289, 13.214], [5.07, 1.144, 6.514], [5.334, 5.141, 7.532], [1.932, 0.809, 13.924], [4.462, 9.725, 15.618], [5.814, 2.147, 10.107], [8.932, 8.328, 10.379], [7.746, 10.481, 5.901], [3.649, 1.097, 5.716], [9.071, 6.394, 5.668], [5.187, 5.154, 10.181], [10.002, 2.242, 12.092], [9.815, 1.931, 7.4], [0.899, 1.515, 5.3], [5.522, 2.339, 12.803], [9.45, 4.824, 7.73], [9.256, 0.728, 8.339], [8.181, 7.773, 7.828], [7.981, 8.925, 5.461], [3.355, 4.138, 12.689], [7.386, 0.889, 11.829], [8.751, 1.072, 5.184], [2.084, 9.23, 11.895], [8.125, 5.932, 9.526], [1.013, 2.871, 9.802], [1.539, 9.129, 19.859], [7.068, 9.096, 23.387], [5.16, 7.569, 18.504], [8.818, 6.511, 22.288], [5.316, 1.26, 22.286], [3.617, 4.838, 19.604], [5.316, 6.509, 22.289], [8.974, 6.097, 20.227], [7.168, 5.18, 19.664], [8.865, 0.864, 20.166], [6.447, 10.227, 16.042], [2.045, 6.337, 14.025], [1.815, 10.39, 23.756], [5.574, 3.863, 19.174], [0.071, 5.103, 21.809], [1.758, 6.327, 20.086], [0.067, 9.098, 23.388], [1.816, 6.51, 22.292], [0.063, 10.352, 21.804], [1.914, 1.076, 20.223], [1.812, 3.762, 20.041], [3.565, 10.347, 21.802], [0.067, 3.846, 23.39], [7.068, 2.373, 21.998], [1.814, 2.696, 23.813], [5.222, 6.245, 20.164], [8.4, 7.972, 17.428], [6.56, 0.818, 17.84], [0.242, 3.41, 18.056], [8.818, 7.947, 23.815], [10.4, 8.446, 18.109], [5.316, 10.388, 23.758], [6.994, 10.498, 19.689], [0.068, 7.628, 21.998], [8.565, 4.28, 18.546], [5.51, 4.729, 14.18], [8.815, 10.389, 23.762], [3.521, 10.207, 19.703], [8.818, 1.26, 22.287], [3.567, 9.096, 23.386], [0.184, 4.95, 19.633], [1.816, 7.95, 23.816], [5.222, 1.152, 20.094], [0.414, 4.475, 15.384], [7.069, 10.346, 21.802], [3.566, 7.622, 22.0], [6.314, 8.53, 17.106], [5.457, 9.098, 19.791], [3.465, 8.732, 18.313], [5.024, 2.256, 17.978], [0.066, 2.38, 21.995], [1.751, 2.232, 18.62], [5.285, 2.32, 15.954], [7.068, 7.623, 21.999], [8.814, 5.138, 23.759], [1.758, 7.609, 18.402], [7.011, 6.634, 18.376], [8.426, 9.603, 16.284], [5.317, 2.696, 23.812], [3.563, 5.095, 21.806], [2.028, 5.529, 15.89], [3.323, 3.454, 18.095], [7.064, 5.097, 21.804], [3.566, 2.373, 21.998], [5.315, 5.137, 23.762], [3.565, 3.844, 23.389], [8.818, 2.697, 23.815], [1.814, 1.262, 22.284], [0.827, 1.866, 14.47], [5.317, 7.947, 23.812], [7.067, 3.844, 23.387], [1.816, 5.139, 23.769], [2.036, 5.342, 12.425], [2.14, 7.622, 16.288], [0.761, 5.794, 17.762], [9.53, 4.496, 16.826], [3.428, 0.973, 18.112], [6.77, 10.27, 14.109], [10.135, 0.036, 16.194], [7.073, 6.735, 14.055], [3.325, 1.583, 14.086], [8.581, 4.448, 13.447], [4.461, 3.103, 14.342], [3.243, 4.104, 15.444], [8.432, 9.101, 19.258], [5.004, 6.705, 12.367], [3.102, 8.668, 13.036], [3.568, 6.19, 18.101], [9.906, 3.035, 13.934], [7.598, 3.603, 11.866], [3.193, 8.592, 14.951], [0.296, 0.613, 18.159], [8.9, 6.254, 16.48], [8.826, 3.221, 15.733], [10.285, 9.986, 19.519], [0.592, 4.326, 12.78]]}, "structure_after_r2SCAN": {"cell_angstrom": [10.5, 10.5, 29.0], "elements": "Si O Si Si Si O O O O Si O O Si O O O O O Si O O Si O O Si Si O Si O Si O O O O Si O O Si O Si O O O Si Si O Si Si Si O Si O O O Si O O O O O O O O Si O O O O O Si O O O Hf Hf Hf Hf Hf Hf O Hf O Hf O O O O O Hf Hf O O O O Hf O O O Hf O O O O O Hf O O O O Hf Hf Hf Hf O O O O O O O O Hf O Hf O O O Hf O O O O Hf O O O O Hf O Hf O O Hf O Ta O O Ta O O Li O O O Ta O O O O O Ta Li Ta O O O Ta O", "tags": "111101100011101111100011001001100010010001111001001111000110010000110111121221211111212122211222211112121211212212112211112112211122112222221222111111111111111111111111", "positions_angstrom": [[9.605, 8.309, 11.864], [9.087, 9.552, 12.72], [8.1, 5.951, 13.059], [2.383, 7.423, 9.514], [8.864, 7.868, 6.343], [8.682, 1.4, 13.936], [1.911, 6.272, 10.597], [5.533, 2.681, 6.68], [7.373, 4.471, 6.04], [2.384, 2.802, 8.896], [1.768, 0.229, 12.24], [9.272, 3.926, 10.274], [5.904, 6.346, 11.044], [10.433, 10.126, 8.571], [4.919, 0.12, 10.898], [9.159, 1.413, 9.766], [6.414, 7.628, 10.14], [3.237, 1.681, 9.654], [7.894, 7.485, 9.403], [9.747, 3.645, 5.391], [7.304, 3.575, 8.484], [9.928, 2.061, 5.771], [7.15, 5.585, 11.775], [0.699, 8.387, 11.829], [4.35, 5.27, 8.8], [6.373, 3.944, 7.191], [2.683, 8.829, 10.317], [0.784, 9.171, 7.559], [3.167, 4.187, 8.681], [5.474, 6.261, 13.874], [1.819, 9.962, 14.782], [6.188, 0.344, 5.661], [8.029, 0.079, 7.507], [1.421, 7.861, 8.244], [10.088, 2.549, 10.48], [2.064, 2.247, 7.432], [4.922, 0.519, 8.014], [5.968, 1.29, 11.458], [10.311, 8.581, 6.422], [8.949, 4.845, 6.173], [3.718, 6.763, 8.88], [4.488, 6.967, 14.941], [9.297, 6.925, 12.65], [8.525, 4.502, 9.003], [4.688, 1.033, 9.532], [1.906, 10.106, 6.876], [2.13, 1.106, 6.299], [8.029, 0.22, 13.053], [5.07, 1.144, 6.514], [5.334, 5.141, 7.532], [1.898, 0.757, 13.796], [4.492, 9.675, 15.4], [5.815, 2.121, 10.035], [8.961, 8.243, 10.364], [7.746, 10.481, 5.901], [3.649, 1.097, 5.716], [9.071, 6.394, 5.668], [5.188, 5.178, 10.183], [10.028, 2.168, 12.024], [9.815, 1.931, 7.4], [0.899, 1.515, 5.3], [5.68, 2.29, 12.705], [9.45, 4.824, 7.73], [9.256, 0.728, 8.339], [8.181, 7.773, 7.828], [7.981, 8.925, 5.461], [3.395, 3.987, 12.52], [7.46, 0.743, 11.626], [8.751, 1.072, 5.184], [2.1, 9.196, 11.795], [7.991, 5.907, 9.473], [1.04, 2.883, 9.808], [1.506, 9.066, 19.557], [7.028, 9.027, 23.056], [5.12, 7.522, 18.138], [8.778, 6.443, 21.957], [5.276, 1.191, 21.954], [3.569, 4.79, 19.291], [5.276, 6.44, 21.958], [8.932, 6.08, 19.905], [7.139, 5.169, 19.32], [8.821, 0.789, 19.84], [6.438, 10.312, 15.779], [2.14, 6.189, 13.832], [1.775, 10.322, 23.426], [5.573, 3.817, 18.9], [0.031, 5.034, 21.478], [1.743, 6.252, 19.782], [0.028, 9.03, 23.057], [1.776, 6.441, 21.962], [0.024, 10.284, 21.473], [1.859, 0.998, 19.898], [1.786, 3.691, 19.746], [3.525, 10.279, 21.47], [0.027, 3.777, 23.059], [7.028, 2.304, 21.667], [1.775, 2.628, 23.482], [5.169, 6.217, 19.808], [8.376, 7.971, 17.094], [6.636, 0.852, 17.608], [0.229, 3.343, 17.788], [8.778, 7.878, 23.484], [10.353, 8.4, 17.811], [5.276, 10.32, 23.427], [6.96, 10.37, 19.36], [0.028, 7.56, 21.667], [8.582, 4.254, 18.284], [5.563, 4.644, 13.994], [8.775, 10.32, 23.431], [3.465, 10.11, 19.379], [8.778, 1.192, 21.956], [3.527, 9.027, 23.055], [0.14, 4.859, 19.348], [1.777, 7.881, 23.485], [5.182, 1.081, 19.764], [0.488, 4.398, 15.201], [7.029, 10.277, 21.471], [3.526, 7.553, 21.669], [6.334, 8.658, 16.954], [5.375, 9.016, 19.486], [3.404, 8.646, 17.978], [5.03, 2.168, 17.804], [0.026, 2.312, 21.664], [1.735, 2.167, 18.313], [5.335, 2.106, 15.724], [7.028, 7.554, 21.668], [8.774, 5.07, 23.428], [1.679, 7.559, 18.126], [6.953, 6.567, 17.97], [8.404, 9.621, 15.991], [5.277, 2.628, 23.481], [3.523, 5.027, 21.475], [2.114, 5.481, 15.741], [3.325, 3.371, 17.837], [7.024, 5.028, 21.473], [3.526, 2.304, 21.667], [5.275, 5.069, 23.431], [3.526, 3.776, 23.058], [8.778, 2.628, 23.484], [1.774, 1.193, 21.953], [0.782, 1.771, 14.398], [5.277, 7.879, 23.482], [7.027, 3.776, 23.056], [1.777, 5.071, 23.438], [2.08, 5.206, 12.254], [2.032, 7.559, 16.025], [0.717, 5.735, 17.506], [9.55, 4.488, 16.567], [3.412, 0.889, 17.814], [6.744, 10.169, 13.849], [9.922, 0.319, 15.814], [7.049, 6.72, 14.055], [3.303, 1.528, 13.887], [8.578, 4.459, 13.414], [4.458, 2.994, 14.195], [3.327, 4.02, 15.285], [8.41, 9.016, 18.966], [4.983, 6.704, 12.346], [3.141, 8.631, 12.912], [3.482, 6.083, 17.725], [9.906, 2.996, 13.776], [6.859, 3.76, 12.538], [3.19, 8.554, 14.804], [0.261, 0.569, 17.832], [8.918, 6.227, 16.178], [8.847, 3.14, 15.564], [10.25, 9.95, 19.193], [0.593, 4.252, 12.634]]}, "run_times": ["melt and quench of 2 cells with the learned potential PET-MAD, 64 runs (168 atoms): 2,199 to 11,601 s each on 4 vCPUs (AMD EPYC, Intel Xeon).", "r²SCAN relaxation, 127 runs (168 atoms): 124 to 690 s each on 16 vCPUs (AMD EPYC, Intel Xeon).", "HSE06 single point, 4 runs (168 atoms): 436 to 1,161 s each on 16 vCPUs (AMD EPYC, Intel Xeon)."]}